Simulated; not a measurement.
{"formula": "C3H7CoNO7", "space_group": "P2_12_12_1", "property": "Bader charges", "method": {"name": "r²SCAN+U+rVV10 (U = 2.3 eV on Co), with Bader's analysis of the density", "program": "our DFT code", "known_error": "In our tests on over 100 crystals, our DFT code's and VASP's mean charges of an element differed by 0.01 e in the median, and by about 0.3 e at most, in perchlorates, where our DFT code's match a calculation with all the electrons."}, "notes": ["Sites are numbered by element in the order of the structure's list, and are given only where an element's atoms differ by 0.05 e or more.", "A Bader charge is not an oxidation state: in a salt it's usually smaller, and in an alloy it also counts how the atoms share the space.", "Our own script averages the atoms' charges, and gives any maximum of the density on a bond between two like atoms of a non-metal or metalloid to those atoms.", "The remaining notes are on the crystal's structure and ground state.", "In our tests on oxides, the gap in r²SCAN with a U missed measured ones by 0.5 eV on average, and was about as often too wide as too narrow.", "r²SCAN+U+rVV10 can choose the wrong magnetic order, or give one to a crystal that really has none."], "values": {"mean_charges_e": {"N": -0.64, "H": 0.35, "Co": 1.48, "C": 1.7, "O": -1.2}, "charges_of_unlike_sites_e": {"H1": 0.1, "H2": 0.52, "H3": 0.5, "H4": 0.53, "H5": 0.07, "H6": 0.65, "H7": 0.09, "O1": -1.27, "O2": -0.77, "O3": -1.28, "O4": -1.27, "O5": -1.28, "O6": -1.27, "O7": -1.27}, "mean_basin_volumes_Å3": {"N": 12.1, "H": 3.9, "Co": 9.2, "C": 6.3, "O": 15.7}}, "structure": {"cell": {"a": 7.638, "b": 7.727, "c": 12.762}, "sites": [["N", "4a", -0.0008, 0.134, 0.2683], ["H", "4a", 0.0471, 0.659, 0.719], ["H", "4a", 0.0587, 0.1029, 0.3391], ["H", "4a", 0.092, 0.7313, 0.2193], ["H", "4a", 0.0933, 0.1737, 0.2137], ["H", "4a", 0.0935, 0.8091, 0.0402], ["H", "4a", 0.205, 0.5281, 0.2909], ["H", "4a", 0.2317, 0.7109, 0.4664], ["Co", "4a", 0.0606, 0.9931, 0.5864], ["C", "4a", 0.078, 0.2227, 0.7636], ["C", "4a", 0.1848, 0.2777, 0.0363], ["C", "4a", 0.1815, 0.7856, 0.973], ["O", "4a", 0.043, 0.3578, 0.0401], ["O", "4a", 0.0848, 0.4867, 0.2735], ["O", "4a", 0.1054, 0.3683, 0.8054], ["O", "4a", 0.1443, 0.6681, 0.9096], ["O", "4a", 0.1857, 0.1184, 0.4643], ["O", "4a", 0.1851, 0.1483, 0.7039], ["O", "4a", 0.2398, 0.182, 0.1098]], "relaxed_in": "r²SCAN+U+rVV10 (U = 2.3 eV on Co)", "starting_structure": "a measured one from the Crystallography Open Database"}, "ground_state": {"method": "r²SCAN+U+rVV10", "program": "our DFT code", "energy_above_hull_meV_per_atom": 222, "magnetic_order": "antiferromagnetic"}, "notes_on_the_results": {"notes": ["The basins leave out 6% of the cell, where the density is under 0.001 electrons per bohr³."]}, "run_times": {"this_property": ["Our DFT code, r²SCAN+U+rVV10 single point with Bader charges (76 atoms, 75 k-points, spin-polarised): 5.0 min on 16 vCPUs (Intel Xeon)."]}}